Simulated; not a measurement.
{"series": "Core levels after adsorption of ClF3 on α-Al₂O₃(0001)", "what_changes": "how the surface is ended", "about": "These values are gathered from the members' own records, and the series may have further members that aren't given here. A pair of members is compared in the methods that have both. The methods disagree on it if two put it in opposite orders, each by more than any stated margin, and it's otherwise too close to tell if one is within that margin. Signs are counted likewise. A percentage is null where the mean size is within the margin. Agreement between methods doesn't show that they're right.", "quantities": [{"quantity": "F 1s binding energy from the clean face's vacuum level, in eV", "methods_and_checks": ["Plane-wave PAW DFT in VASP 6.6.1, as the difference of total energies with and without a core hole, corrected on a surface for the hole's periodic images. Each functional takes the same structure, which r²SCAN+rVV10 in our DFT code relaxed, mostly from a learned potential's proposal. Each element's binding energies are tied to one measured line, so the functionals' agreement on their size shows little, and it's their changes between members that test them. The runs have a frozen core, and on our test molecules r²SCAN's 2p shifts of Al, Si, P and S were on average 6 to 7% larger than all-electron PySCF's, by up to 0.6 eV, and some metals' were off by as large a share or more. A small shift whose initial- and final-state parts nearly cancel can be off by a larger one. A member with unlike atoms of an element gives the sort that its note names. Unless the quantity names an element, that atom can be of another element from one member to the next, as the one that binds comes first. Outside metals each face has its own zero, its vacuum level, so a change of binding energy between faces includes that of their potentials, and spectra wouldn't show it as it stands. Members can differ in their site and coverage, and their own records have the known errors."], "members": [{"member": "bare α-Al₂O₃(0001)", "note": "1s of F in ClF3, bonded to Cl, and to Al of the surface; its own record has a doubt; its sort is unchecked against measurements. Its energy was slow to settle, probably as electrons drifted into a level that the hole pulls down, so every functional's value may include some or all of that transfer. Its values, but for PBEsol's, are from a second start, which stops sooner, with less transfer of electrons, and where a transfer is real the first may be the better.", "HSE06": 691.45, "PBEsol": 691.23}, {"member": "hydroxylated α-Al₂O₃(0001), with 15.3 bridging OH per nm²", "note": "1s of F in ClF3 (which has no bond to the surface), bonded to Cl; the mean of 2 at 689.36 and 1 at 689.59 in r²SCAN; its own record has a doubt; its sort is unchecked against measurements. At least one line's energy was slow to settle, probably as electrons drifted into a level that the hole pulls down, so every functional's value may include some or all of that transfer. At least one line's values, but for PBEsol's, are from a second start, which stops sooner, with less transfer of electrons, and where a transfer is real the first may be the better.", "HSE06": 689.45, "PBEsol": 689.4}]}, {"quantity": "shift from free ClF3's F bonded to Cl, in eV", "methods_and_checks": ["Plane-wave PAW DFT in VASP 6.6.1, as the difference of total energies with and without a core hole, corrected on a surface for the hole's periodic images. Each functional takes the same structure, which r²SCAN+rVV10 in our DFT code relaxed, mostly from a learned potential's proposal. Each element's binding energies are tied to one measured line, so the functionals' agreement on their size shows little, and it's their changes between members that test them. The runs have a frozen core, and on our test molecules r²SCAN's 2p shifts of Al, Si, P and S were on average 6 to 7% larger than all-electron PySCF's, by up to 0.6 eV, and some metals' were off by as large a share or more. A small shift whose initial- and final-state parts nearly cancel can be off by a larger one. A member with unlike atoms of an element gives the sort that its note names. Unless the quantity names an element, that atom can be of another element from one member to the next, as the one that binds comes first. Outside metals each face has its own zero, its vacuum level, so a change of binding energy between faces includes that of their potentials, and spectra wouldn't show it as it stands. Members can differ in their site and coverage, and their own records have the known errors."], "members": [{"member": "bare α-Al₂O₃(0001)", "note": "1s of F in ClF3, bonded to Cl, and to Al of the surface; counted from free ClF3's F bonded to Cl (the one at 692.36 eV in r²SCAN, 1.71 Å from its heavy neighbour); its own record has a doubt; its sort is unchecked against measurements. Its energy was slow to settle, probably as electrons drifted into a level that the hole pulls down, so every functional's value may include some or all of that transfer. Its values, but for PBEsol's, are from a second start, which stops sooner, with less transfer of electrons, and where a transfer is real the first may be the better.", "HSE06": -0.78, "PBEsol": -1.21}, {"member": "hydroxylated α-Al₂O₃(0001), with 15.3 bridging OH per nm²", "note": "1s of F in ClF3 (which has no bond to the surface), bonded to Cl; the mean of 2 at -2.99 and 1 at -5.18 in r²SCAN; counted from free ClF3's F bonded to Cl (the mean of 2 such atoms, at 692.35 eV in r²SCAN) and free ClF3's F bonded to Cl (the one at 694.77 eV in r²SCAN, 1.61 Å from its heavy neighbour); its own record has a doubt; its sort is unchecked against measurements. At least one line's energy was slow to settle, probably as electrons drifted into a level that the hole pulls down, so every functional's value may include some or all of that transfer. At least one line's values, but for PBEsol's, are from a second start, which stops sooner, with less transfer of electrons, and where a transfer is real the first may be the better.", "r²SCAN": -3.72, "HSE06": -3.66, "PBEsol": -3.77}]}]}